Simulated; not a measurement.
{"formula": "Rh8Zn5B4", "space_group": "Cmmm", "property": "Bader charges", "method": {"name": "r²SCAN, with Bader's analysis of the density", "program": "our DFT code", "known_error": "In our tests on over 100 crystals, our DFT code's and VASP's mean charges of an element differed by 0.01 e in the median, and by about 0.3 e at most, in perchlorates, where our DFT code's match a calculation with all the electrons."}, "notes": ["Sites are numbered by element in the order of the structure's list, and are given only where an element's atoms differ by 0.05 e or more.", "A Bader charge is not an oxidation state: in a salt it's usually smaller, and in an alloy it also counts how the atoms share the space.", "Our own script averages the atoms' charges, and gives any maximum of the density on a bond between two like atoms of a non-metal or metalloid to those atoms.", "Electrons between the atoms, as in an electride, count as an atom's unless the density has a maximum there."], "values": {"mean_charges_e": {"Rh": -0.38, "Zn": 0.53, "B": 0.09}, "charges_of_unlike_sites_e": {"Rh1": -0.33, "Rh2": -0.24, "Rh3": -0.47, "Zn1": 0.35, "Zn2": 0.52, "Zn3": 0.64}, "mean_basin_volumes_Å3": {"Rh": 15.1, "Zn": 10.8, "B": 7.0}}, "structure": {"cell": {"a": 8.422, "b": 16.947, "c": 2.838}, "sites": [["Rh", "4e", 0.25, 0.25, 0], ["Rh", "4i", 0, 0.1219, 0], ["Rh", "8p", 0.1736, 0.4072, 0], ["Zn", "2c", 0.5, 0, 0.5], ["Zn", "4h", 0.1466, 0, 0.5], ["Zn", "4j", 0, 0.304, 0.5], ["B", "8q", 0.1879, 0.155, 0.5]], "relaxed_in": "r²SCAN", "starting_structure": "a calculated one from the Materials Project"}, "ground_state": {"method": "r²SCAN", "program": "our DFT code", "energy_above_hull_meV_per_atom": 5, "magnetic_order": "none"}, "run_times": {"this_property": ["Our DFT code, r²SCAN single point with Bader charges (17 atoms, 432 k-points): 26 s on 16 vCPUs (AMD EPYC)."]}}